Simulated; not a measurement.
{"material": "amorphous Hf₄₈Al₄₀Zr₁₂ oxide", "family": "amorphous high-κ oxides", "design": {"base": "Hf", "second": "Al", "second_percent": 40, "third": "Zr", "third_percent": 12, "fourth": null, "fourth_percent": 0, "nitrogen": 0}, "nominal_atomic_percent": {"Al": 14.29, "Hf": 17.14, "O": 64.29, "Zr": 4.29}, "method": "One cell of this glass, which learned potentials quenched from the melt and DFT then relaxed. One cell's values scatter about the glass's. Springs kept the hot anions from pairing. So fast a quench leaves more disorder than a real glass has, and the composition may really crystallise or unmix. VASP then calculated the cells in r²SCAN+rVV10 at one k-point, without spin. A cell counts as relaxed if no force is over 0.15 eV/Å. A learned potential proposes how the ions follow a strain or a field, and directions in which it slides are pinned. That can leave one cell's modulus a fifth too high. The moduli are Voigt's averages, an upper bound. Neighbours are counted within 1.32 times the cation's usual distance to its three nearest anions, and their means are over the cations. The mean bond length averages each kind of bond's median. The formation energy is from the elements' crystals and molecules, whose runs had their own cutoff and k-meshes, with no correction. The electrons' responses are plain r²SCAN's. The spectrum is of independent electrons on a finer mesh, with the empty bands raised by HSE06's shift. Tauc's line is fitted where α is 30,000 to 200,000 per cm, and no gap is given where it ends well below the cells' lowest transitions. The index is at 633 nm, from ε∞ in a finite field, with that spectrum's dispersion.", "check_against_measurements": {"summary": "Against measurements on dense films and bulk glasses of oxides and oxynitrides, this method's mean error, and its root-mean-square error in a change, were: density 1% low and 5% (45 cases); Young's modulus 18% low and 21% (29 cases); index 1% high and 3% (34 cases); dielectric constant κ 3% low and 37% (76 cases); Tauc gap 13% low and 23% (31 cases, and 1 with no value). Over amorphous materials of all sorts, they were 1% high and 2% for 50 bond lengths, and 1% high and 13% for 53 coordination numbers. No formation energy or thermal conductivity was compared.", "properties": {"density": {"bar": "met", "least_change_taken_as_resolved": "12%"}, "Young's modulus": {"bar": "missed, with an error in a change of 21% (23% among films), against a bar of 11% and 64% for predicting no change", "least_change_taken_as_resolved": "26%"}, "refractive index": {"bar": "missed, with an error in a change of 4.1% among films, against a bar of 3.5% and 19% for predicting no change", "least_change_taken_as_resolved": "7%"}, "dielectric constant κ": {"bar": "missed, with an error in a change of 37% (45% among films), against a bar of 15% and 90% for predicting no change", "least_change_taken_as_resolved": "57%"}, "Tauc gap": {"bar": "missed, with an error in a change of 23%, against a bar of 9% and 39% for predicting no change", "least_change_taken_as_resolved": "26%"}, "mean bond length": {"bar": "missed, with an error in a change of 2.7% among films, against a bar of 2% and 22% for predicting no change", "least_change_taken_as_resolved": "4%"}, "mean coordination number": {"bar": "missed, with an error in a change of 13% (15% among films), against a bar of 10% and 69% for predicting no change", "least_change_taken_as_resolved": "17%"}}}, "atoms_in_the_cell": {"Al": 14, "Hf": 17, "O": 63, "Zr": 4}, "density_g_per_cm3": 6.675, "youngs_modulus_gpa": 136.762, "mean_coordination": 5.6, "mean_bond_length_angstrom": 2.0, "formation_energy_ev_per_atom": -3.524, "static_dielectric_constant": 14.403, "refractive_index": 1.933, "tauc_gap_ev": 5.687, "bulk_modulus_gpa": 123.818, "shear_modulus_gpa": 51.965, "electronic_dielectric_constant": 3.644, "hse06_gap_between_levels_at_gamma_ev": 5.464, "failures": [], "structure_from_the_learned_potential": {"cubic_cell_side_angstrom": 10.611, "positions_angstrom": {"Al": [[5.661, 1.541, 6.2], [4.446, 0.498, 8.595], [1.525, 1.264, 3.496], [9.855, 7.042, 6.857], [6.293, 8.957, 9.803], [1.717, 10.06, 8.753], [8.786, 8.942, 5.099], [5.488, 6.19, 9.358], [3.146, 10.584, 5.933], [7.462, 0.714, 8.629], [2.777, 2.871, 5.471], [1.233, 4.63, 1.223], [8.498, 5.642, 9.53], [6.979, 4.851, 3.647]], "Hf": [[10.464, 1.144, 6.66], [6.495, 6.879, 6.774], [4.143, 3.641, 2.483], [0.747, 4.41, 7.453], [3.815, 5.985, 4.673], [1.034, 9.942, 1.202], [4.054, 0.308, 1.136], [4.389, 3.867, 7.813], [10.284, 4.12, 4.307], [9.53, 2.53, 9.756], [6.302, 6.893, 1.516], [8.405, 10.311, 0.741], [9.755, 7.008, 2.152], [6.403, 3.305, 0.246], [1.135, 8.4, 4.355], [2.178, 2.578, 9.906], [3.067, 7.16, 1.514]], "O": [[7.028, 6.312, 10.359], [1.164, 3.578, 5.679], [6.221, 3.069, 7.219], [0.671, 2.349, 8.339], [0.367, 10.299, 7.759], [9.363, 2.792, 5.789], [3.486, 4.474, 5.97], [8.247, 3.975, 10.431], [0.78, 10.227, 3.22], [2.983, 9.169, 1.24], [4.744, 7.428, 2.83], [9.568, 4.251, 8.403], [0.055, 2.291, 3.527], [2.47, 4.102, 8.563], [1.148, 7.771, 2.251], [2.243, 1.01, 1.844], [4.85, 0.094, 5.477], [1.793, 6.052, 0.294], [5.993, 0.569, 7.722], [5.205, 4.537, 3.996], [4.988, 10.181, 10.007], [9.717, 6.165, 0.27], [4.852, 5.812, 7.706], [3.928, 2.078, 6.563], [6.81, 1.921, 4.956], [5.061, 10.341, 2.609], [8.02, 0.791, 2.304], [1.005, 6.36, 7.795], [1.984, 6.652, 4.737], [4.587, 6.856, 0.192], [5.077, 7.392, 5.431], [2.729, 3.626, 0.971], [6.088, 4.592, 1.781], [5.297, 4.374, 9.669], [7.161, 9.25, 4.404], [7.791, 6.315, 2.759], [2.2, 0.529, 10.056], [1.757, 1.066, 5.451], [6.828, 8.745, 0.905], [9.637, 8.084, 3.79], [7.134, 5.309, 5.443], [0.031, 8.366, 5.998], [8.376, 3.733, 3.596], [9.734, 8.865, 1.129], [1.26, 8.803, 9.892], [3.161, 10.232, 7.703], [7.414, 5.472, 8.017], [2.915, 9.253, 4.813], [0.188, 5.157, 2.609], [8.806, 1.584, 7.971], [10.102, 0.721, 0.222], [5.033, 2.183, 1.328], [7.491, 1.579, 10.212], [2.975, 2.56, 3.755], [9.348, 7.038, 8.597], [4.096, 2.113, 9.207], [0.427, 3.447, 0.147], [9.898, 5.39, 6.012], [7.784, 9.799, 9.386], [8.232, 7.786, 6.349], [9.287, 0.104, 5.33], [5.935, 7.839, 8.542], [3.109, 5.427, 2.694]], "Zr": [[8.464, 1.58, 4.026], [0.489, 7.028, 9.616], [5.255, 9.19, 4.19], [7.953, 3.99, 6.74]]}}, "structure_relaxed_by_dft": {"cubic_cell_side_angstrom": 10.598, "positions_angstrom": {"Al": [[5.616, 1.548, 6.16], [4.436, 0.487, 8.568], [1.536, 1.263, 3.448], [9.907, 7.029, 6.854], [6.318, 8.944, 9.744], [1.676, 10.093, 8.696], [8.831, 8.968, 5.146], [5.528, 6.156, 9.312], [3.118, 10.441, 5.905], [7.461, 0.772, 8.585], [2.695, 2.79, 5.492], [1.229, 4.647, 1.261], [8.512, 5.649, 9.541], [6.957, 4.829, 3.672]], "Hf": [[10.497, 1.309, 6.564], [6.53, 6.836, 6.725], [4.141, 3.658, 2.513], [0.847, 4.438, 7.482], [3.737, 5.965, 4.738], [1.046, 9.949, 1.148], [4.077, 0.302, 1.11], [4.36, 3.84, 7.813], [10.201, 4.069, 4.3], [9.547, 2.541, 9.775], [6.291, 6.885, 1.514], [8.413, 10.27, 0.686], [9.745, 6.998, 2.167], [6.406, 3.301, 0.278], [1.12, 8.378, 4.321], [2.181, 2.574, 9.966], [3.088, 7.162, 1.511]], "O": [[7.031, 6.287, 10.368], [0.993, 3.257, 5.842], [6.212, 3.066, 7.17], [0.686, 2.398, 8.405], [0.364, 10.435, 7.683], [9.18, 2.788, 5.684], [3.208, 4.467, 6.032], [8.242, 3.976, 10.411], [0.841, 10.205, 3.175], [2.981, 9.162, 1.198], [4.753, 7.456, 2.798], [9.629, 4.308, 8.429], [0.062, 2.269, 3.538], [2.501, 4.135, 8.668], [1.16, 7.731, 2.262], [2.263, 1.05, 1.79], [4.799, 0.082, 5.471], [1.788, 6.058, 0.317], [5.982, 0.587, 7.685], [5.165, 4.554, 4.089], [5.008, 10.16, 9.973], [9.708, 6.156, 0.289], [4.858, 5.77, 7.643], [3.925, 2.124, 6.568], [6.641, 1.877, 4.801], [5.066, 10.3, 2.593], [8.022, 0.764, 2.24], [1.028, 6.415, 7.789], [1.892, 6.603, 4.748], [4.593, 6.807, 0.173], [5.098, 7.341, 5.4], [2.735, 3.665, 1.022], [6.065, 4.584, 1.834], [5.323, 4.341, 9.643], [7.182, 9.295, 4.473], [7.772, 6.314, 2.777], [2.221, 0.518, 10.027], [1.821, 0.982, 5.382], [6.862, 8.727, 0.86], [9.616, 8.113, 3.781], [7.209, 5.238, 5.465], [0.027, 8.406, 5.991], [8.344, 3.699, 3.49], [9.756, 8.842, 1.105], [1.221, 8.838, 9.828], [3.151, 10.198, 7.682], [7.382, 5.476, 8.065], [2.954, 9.119, 4.78], [0.174, 5.153, 2.642], [8.772, 1.725, 7.934], [10.116, 0.721, 0.186], [5.013, 2.193, 1.341], [7.483, 1.583, 10.198], [2.914, 2.61, 3.761], [9.351, 7.032, 8.589], [4.086, 2.099, 9.198], [0.431, 3.449, 0.212], [9.98, 5.358, 6.016], [7.79, 9.822, 9.308], [8.263, 7.745, 6.337], [9.301, 0.159, 5.323], [5.965, 7.802, 8.506], [3.12, 5.454, 2.739]], "Zr": [[8.35, 1.539, 4.001], [0.49, 7.041, 9.623], [5.275, 9.166, 4.191], [7.985, 3.958, 6.866]]}}, "run_times": ["melt and quench on the learned potential PET-MAD-S 1.6 (with VASP's single points, to correct its pressure), 6 runs (98 to 101 atoms): 3,508 to 4,659 s each on 4 vCPUs (Intel Xeon).", "r²SCAN+rVV10 relaxation in VASP, 6 runs (98 to 101 atoms): 358 to 732 s each on 16 vCPUs (AMD EPYC).", "r²SCAN response to a field in VASP, 4 runs (98 to 101 atoms): 761 to 1,498 s each on 16 vCPUs (AMD EPYC, Intel Xeon).", "r²SCAN+rVV10 force constants in VASP, 4 runs (98 to 101 atoms): 578 to 878 s each on 16 vCPUs (AMD EPYC, Intel Xeon).", "r²SCAN+rVV10 elastic constants in VASP, 6 runs (98 to 101 atoms): 731 to 1,139 s each on 16 vCPUs (AMD EPYC, Intel Xeon).", "HSE06 levels in VASP, 4 runs (98 to 101 atoms): 125 to 200 s each on 16 vCPUs (AMD EPYC, Intel Xeon).", "r²SCAN optical spectrum in VASP, 4 runs (98 to 101 atoms): 438 to 824 s each on 16 vCPUs (AMD EPYC, Intel Xeon)."]}